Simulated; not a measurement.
{"material": "amorphous Si₀.₆Ti₀.₄O₂ on AlGaAs₂", "family": "amorphous insulators on silicon, germanium and other cubic channels", "design": {"channel": "AlGaAs2", "host": "Si", "guest": "Ti", "share": 0.4, "nitrogen": 0}, "what": "one cell of amorphous Si₀.₆Ti₀.₄O₂", "formula": "Ti15O74Si22", "method": "Quenched from the melt with the learned potential PET-MAD, which also gave the vibrations, and relaxed with its cell in r²SCAN (our DFT code). The gap with vibrations is from one snapshot, so its difference from the gap at rest is noisy. A gap is at Γ. It passes over one filled level for every 20 anions, and up to as many empty ones that are spread over fewer than ten atoms. The optical permittivity is from r²SCAN in VASP.", "check_against_measurements": {"summary": "This method failed its check, against internal photoemission from one group on 12 channels and photoemission from seven groups on silicon. Between channels, a change in the insulator's conduction edge over the channel's valence edge was 0.68 eV off (root mean square), where 0.5 was allowed and predicting no change gives 0.70. A change of insulator was 0.69 eV off for electrons, against 0.64, and 0.87 for holes, against 0.92. Without silica, both were about twice as far off as predicting no change. Against internal photoemission, the conduction edges of insulators other than silica lay 0.5 eV too low on silicon, on average, and 0.5 eV too high on germanium. Barriers for holes were 0.7 eV too high on average, and Al₂O₃'s and HfO₂'s on silicon 0.9 to 2.3 eV too high. Nine of the alloy channels weren't compared, SiGe among them. The channel's gap, which the barrier for electrons subtracts, is unchecked, as are the density, the permittivity and the bonds.", "properties": {}}, "caveats": ["By our own rule, a cell is partly crystallised if its cations' strongest Bragg peak is over half a perfect crystal's. Glassy ones have 0.15 to 0.4 of it, and some lie between.", "The hybrid's gaps of these glasses can miss those of real films by about 2 eV either way. Silica's is 9.9 eV against a measured 8.9 (Afanas'ev and Stesmans, 2000)."], "quench_ps": 13.8, "partly_crystallised": false, "density_g_cm3": 2.384, "optical_permittivity_zz": 2.735, "gap_ev": {"r2scan": 4.116, "hse06": 5.421, "dielectric_dependent_pbe0": 7.404, "dielectric_dependent_pbe0_with_vibrations": 7.017}, "cations": {"Si": {"anions_around": 4.0, "median_bond_angstrom": 1.62}, "Ti": {"anions_around": 4.667, "median_bond_angstrom": 1.843}}, "largest_force_left_ev_angstrom": 0.044, "structure_from_learned_potential": {"lattice_angstrom": [[12.053, 0.0, 0.0], [0.0, 12.053, 0.0], [0.0, 0.0, 12.053]], "sites_fractional": [["Si", 0.5834, 0.0027, 0.1455], ["O", 0.9687, 0.4514, 0.5204], ["O", 0.9759, 0.169, 0.2121], ["Ti", 0.8926, 0.391, 0.0433], ["Ti", 0.1343, 0.8264, 0.1662], ["Ti", 0.4253, 0.522, 0.4195], ["Ti", 0.9122, 0.2223, 0.7905], ["O", 0.6076, 0.333, 0.1986], ["O", 0.3005, 0.1107, 0.7743], ["O", 0.0189, 0.3735, 0.3231], ["O", 0.1332, 0.4924, 0.9522], ["O", 0.5707, 0.2792, 0.7695], ["Ti", 0.8708, 0.8683, 0.3907], ["O", 0.3797, 0.3031, 0.8538], ["Si", 0.6628, 0.4007, 0.4839], ["O", 0.8912, 0.5539, 0.3585], ["O", 0.9023, 0.7599, 0.2758], ["O", 0.2605, 0.8763, 0.1005], ["O", 0.3789, 0.9325, 0.9227], ["O", 0.7098, 0.5107, 0.5471], ["Ti", 0.3004, 0.3171, 0.2631], ["O", 0.0906, 0.7094, 0.8959], ["O", 0.4584, 0.961, 0.1334], ["O", 0.7225, 0.5287, 0.7995], ["O", 0.5352, 0.4236, 0.4556], ["O", 0.8655, 0.9993, 0.2811], ["Si", 0.6696, 0.5089, 0.9225], ["O", 0.7524, 0.4371, 0.9934], ["Si", 0.528, 0.252, 0.1263], ["O", 0.7332, 0.3794, 0.3722], ["Ti", 0.4805, 0.6381, 0.9876], ["O", 0.7692, 0.2093, 0.7515], ["O", 0.6155, 0.105, 0.637], ["O", 0.9601, 0.851, 0.7841], ["Si", 0.6565, 0.2266, 0.6829], ["Ti", 0.2944, 0.9634, 0.7999], ["O", 0.9349, 0.5646, 0.0497], ["Si", 0.0851, 0.8066, 0.8047], ["Si", 0.1907, 0.6806, 0.3869], ["O", 0.1729, 0.2385, 0.2394], ["O", 0.8242, 0.3365, 0.1719], ["O", 0.8106, 0.8047, 0.033], ["O", 0.4031, 0.2541, 0.1717], ["Si", 0.2809, 0.3425, 0.5303], ["O", 0.9679, 0.2908, 0.6704], ["O", 0.1371, 0.7538, 0.6932], ["Ti", 0.8732, 0.6963, 0.1114], ["Si", 0.821, 0.6576, 0.3202], ["O", 0.3472, 0.6783, 0.6489], ["O", 0.7366, 0.1807, 0.3039], ["O", 0.5014, 0.5296, 0.6858], ["Si", 0.7428, 0.0515, 0.3202], ["Si", 0.3923, 0.5903, 0.738], ["O", 0.646, 0.9765, 0.2649], ["Si", 0.0392, 0.3896, 0.615], ["O", 0.3362, 0.2794, 0.6368], ["O", 0.9166, 0.3009, 0.9189], ["Si", 0.8805, 0.9587, 0.7777], ["O", 0.0162, 0.7537, 0.0958], ["O", 0.1789, 0.2939, 0.7965], ["O", 0.2229, 0.4353, 0.1916], ["O", 0.7932, 0.9577, 0.8796], ["Ti", 0.0876, 0.6203, 0.017], ["Si", 0.252, 0.7691, 0.6252], ["O", 0.5851, 0.1334, 0.1444], ["O", 0.2184, 0.7495, 0.4978], ["O", 0.6741, 0.2999, 0.5727], ["O", 0.2963, 0.5033, 0.7691], ["O", 0.1601, 0.9134, 0.8418], ["Ti", 0.6841, 0.985, 0.5836], ["Si", 0.0014, 0.4859, 0.3955], ["O", 0.306, 0.632, 0.3349], ["O", 0.7589, 0.0027, 0.4465], ["O", 0.762, 0.6324, 0.2038], ["O", 0.3222, 0.4718, 0.518], ["O", 0.305, 0.8872, 0.6676], ["Si", 0.0491, 0.2861, 0.2208], ["O", 0.0261, 0.3527, 0.1074], ["Si", 0.3839, 0.8852, 0.0495], ["Si", 0.5083, 0.3247, 0.8791], ["O", 0.5454, 0.4528, 0.9004], ["Si", 0.2999, 0.2441, 0.7621], ["O", 0.8757, 0.0192, 0.0717], ["Si", 0.9538, 0.042, 0.1802], ["O", 0.5157, 0.653, 0.4469], ["O", 0.4012, 0.4568, 0.2868], ["O", 0.3103, 0.2847, 0.4134], ["O", 0.538, 0.2645, 0.9934], ["Ti", 0.3054, 0.5531, 0.1894], ["O", 0.6326, 0.624, 0.9811], ["O", 0.5898, 0.8818, 0.5306], ["Ti", 0.6203, 0.7356, 0.5034], ["O", 0.6616, 0.9551, 0.0487], ["O", 0.067, 0.4787, 0.7125], ["O", 0.7574, 0.7333, 0.4169], ["O", 0.4051, 0.5446, 0.0751], ["O", 0.1036, 0.576, 0.3955], ["O", 0.1487, 0.3421, 0.554], ["O", 0.9498, 0.0731, 0.7829], ["Si", 0.7264, 0.3102, 0.2572], ["O", 0.4485, 0.768, 0.0519], ["O", 0.0573, 0.9598, 0.1841], ["Si", 0.7879, 0.9353, 0.01], ["O", 0.4261, 0.6573, 0.8489], ["O", 0.653, 0.7061, 0.6463], ["O", 0.9697, 0.8655, 0.479], ["Ti", 0.6473, 0.5605, 0.6753], ["O", 0.1443, 0.7758, 0.3039], ["O", 0.1979, 0.6538, 0.1181], ["Ti", 0.1687, 0.4442, 0.8165], ["O", 0.7986, 0.9464, 0.6692]]}, "structure_after_r2scan": {"lattice_angstrom": [[12.413, -0.143, -0.049], [-0.143, 11.782, -0.383], [-0.049, -0.383, 12.016]], "sites_fractional": [["Si", 0.5877, 0.9982, 0.1441], ["O", 0.9822, 0.4383, 0.5218], ["O", 0.9684, 0.1703, 0.2107], ["Ti", 0.8824, 0.3923, 0.0421], ["Ti", 0.1333, 0.8304, 0.181], ["Ti", 0.4177, 0.5198, 0.4108], ["Ti", 0.9111, 0.2207, 0.778], ["O", 0.6021, 0.3313, 0.2051], ["O", 0.3106, 0.1028, 0.765], ["O", 0.0217, 0.3789, 0.3133], ["O", 0.122, 0.4891, 0.9466], ["O", 0.6139, 0.2866, 0.7846], ["Ti", 0.866, 0.8801, 0.4023], ["O", 0.4105, 0.2957, 0.8233], ["Si", 0.6511, 0.4227, 0.4786], ["O", 0.9002, 0.5599, 0.38], ["O", 0.9053, 0.7626, 0.2885], ["O", 0.2569, 0.8891, 0.1237], ["O", 0.3656, 0.9353, 0.9413], ["O", 0.6847, 0.5492, 0.5381], ["Ti", 0.2978, 0.3086, 0.2429], ["O", 0.0783, 0.7154, 0.8997], ["O", 0.4639, 0.9579, 0.1427], ["O", 0.7138, 0.5638, 0.812], ["O", 0.5281, 0.4247, 0.4404], ["O", 0.8608, 0.0024, 0.2851], ["Si", 0.6683, 0.5301, 0.9333], ["O", 0.7529, 0.4567, 0.9932], ["Si", 0.5286, 0.2477, 0.121], ["O", 0.7286, 0.3973, 0.3734], ["Ti", 0.474, 0.6371, 0.9914], ["O", 0.7879, 0.2099, 0.6968], ["O", 0.61, 0.1217, 0.6182], ["O", 0.958, 0.8453, 0.7721], ["Si", 0.6658, 0.2411, 0.6691], ["Ti", 0.2889, 0.9627, 0.815], ["O", 0.9399, 0.5585, 0.0552], ["Si", 0.0783, 0.8063, 0.8043], ["Si", 0.1939, 0.6819, 0.3913], ["O", 0.1659, 0.2362, 0.2168], ["O", 0.8123, 0.3418, 0.1682], ["O", 0.8118, 0.7848, 0.0376], ["O", 0.4041, 0.2411, 0.1583], ["Si", 0.2835, 0.3274, 0.5124], ["O", 0.9969, 0.2857, 0.6778], ["O", 0.1355, 0.7433, 0.6975], ["Ti", 0.8779, 0.69, 0.1236], ["Si", 0.8295, 0.6567, 0.3335], ["O", 0.334, 0.6555, 0.6562], ["O", 0.738, 0.1902, 0.3064], ["O", 0.4964, 0.5196, 0.6849], ["Si", 0.7437, 0.0592, 0.324], ["Si", 0.3975, 0.5874, 0.7461], ["O", 0.6456, 0.985, 0.2661], ["Si", 0.0598, 0.3787, 0.6078], ["O", 0.3381, 0.2649, 0.616], ["O", 0.8948, 0.3022, 0.9082], ["Si", 0.8723, 0.9471, 0.7774], ["O", 0.0157, 0.7535, 0.1078], ["O", 0.2044, 0.2905, 0.7916], ["O", 0.2211, 0.429, 0.1732], ["O", 0.7924, 0.932, 0.8815], ["Ti", 0.0829, 0.6223, 0.0155], ["Si", 0.2511, 0.7555, 0.6377], ["O", 0.5911, 0.1299, 0.1242], ["O", 0.2279, 0.7505, 0.5064], ["O", 0.6648, 0.3385, 0.5799], ["O", 0.3143, 0.5026, 0.8033], ["O", 0.1517, 0.9194, 0.844], ["Ti", 0.6831, 0.992, 0.583], ["Si", 0.0064, 0.4865, 0.4015], ["O", 0.3012, 0.6303, 0.3319], ["O", 0.7594, 0.0163, 0.4504], ["O", 0.7759, 0.6178, 0.2148], ["O", 0.3225, 0.4611, 0.5084], ["O", 0.3109, 0.8708, 0.6916], ["Si", 0.0457, 0.2862, 0.2088], ["O", 0.0125, 0.3454, 0.0968], ["Si", 0.3738, 0.8874, 0.0653], ["Si", 0.5258, 0.3284, 0.8754], ["O", 0.5503, 0.4638, 0.9028], ["Si", 0.3162, 0.2368, 0.7452], ["O", 0.8751, 0.0033, 0.0746], ["Si", 0.9485, 0.037, 0.1851], ["O", 0.5095, 0.6552, 0.4417], ["O", 0.3925, 0.4529, 0.2735], ["O", 0.3106, 0.2715, 0.3897], ["O", 0.5387, 0.2734, 0.992], ["Ti", 0.2994, 0.5521, 0.1783], ["O", 0.6217, 0.6376, 0.0076], ["O", 0.6021, 0.8784, 0.5236], ["Ti", 0.6224, 0.7219, 0.507], ["O", 0.6642, 0.9356, 0.0527], ["O", 0.1061, 0.4775, 0.6974], ["O", 0.7613, 0.7359, 0.4258], ["O", 0.3951, 0.5348, 0.0639], ["O", 0.1081, 0.5766, 0.4039], ["O", 0.1549, 0.321, 0.5341], ["O", 0.9346, 0.0693, 0.7908], ["Si", 0.7216, 0.3173, 0.2576], ["O", 0.4204, 0.7608, 0.0622], ["O", 0.0518, 0.9611, 0.1989], ["Si", 0.7865, 0.9151, 0.0123], ["O", 0.4483, 0.6698, 0.8464], ["O", 0.6199, 0.7176, 0.6601], ["O", 0.9639, 0.8917, 0.4895], ["Ti", 0.6339, 0.5736, 0.6867], ["O", 0.1445, 0.778, 0.316], ["O", 0.1936, 0.6564, 0.117], ["Ti", 0.1826, 0.4413, 0.8173], ["O", 0.7889, 0.9409, 0.6697]]}, "run_times": ["r²SCAN and HSE06 on the channel's crystal in our DFT code (8 atoms): 41 s on 16 vCPUs (AMD EPYC).", "melt, quench and vibrations of the glass with PET-MAD, 6 runs (111 atoms): 844 to 1,694 s each on 4 vCPUs (AMD EPYC, Intel Xeon).", "r²SCAN relaxation of the glass in our DFT code, 6 runs (111 atoms): 128 to 650 s each on 16 vCPUs (AMD EPYC).", "levels of the glass in our DFT code, once with HSE06 and twice with dielectric-dependent PBE0, 6 runs (111 atoms): 292 to 588 s each on 16 vCPUs (AMD EPYC, Intel Xeon).", "melt and quench of the insulator on the channel with PET-MAD, 10 runs (241 atoms): 1,156 to 1,489 s each on 16 vCPUs (AMD EPYC).", "r²SCAN relaxation of the stack in our DFT code, 10 runs (241 atoms): 225 to 850 s each on 16 vCPUs (Intel Xeon)."]}